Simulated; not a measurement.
{"formula": "CsV3O(PO4)(P2O7)2", "space_group": "Cm", "property": "effective masses", "method": {"name": "r²SCAN+U without spin–orbit coupling or phonons, as the bare bands' conductivity masses, averaged over each edge's carriers at 300 K", "program": "The DFT code and BoltzTraP2 26.3.1"}, "notes": ["A carrier's mass is the harmonic mean over directions.", "The distance to the next band is the least at one k-point, among the states within 0.1 eV of the edge.", "A density-of-states mass is that of one band with both spins which would hold as many carriers.", "The moments are held in their order, which a real crystal may have lost at 300 K. Another order, even of nearly the same energy, can halve or double a heavy mass.", "These masses can depend strongly on the U, and with the same U two codes differed by a quarter in one of our tests. Real carriers in such a crystal may hop as small polarons, which are left out.", "Coordinates of k are in the reciprocal axes of the conventional cell.", "The remaining notes are on the crystal's structure and ground state.", "r²SCAN+U can choose the wrong magnetic order, or give one to a crystal that really has none.", "A U can give moments to a compound with one d electron that really has none, as it does the metal SrVO₃, and VO₂, whose ions really pair."], "caution": "Some of these results are doubtful; see the notes after them.", "structure": {"cell": {"a": 9.317, "b": 14.003, "c": 6.266, "beta": 105.43}, "sites": [["Cs", "2a", -0.0017, 0, 0.0029], ["V", "2a", 0.3333, 0, 0.6806], ["V", "4b", 0.2282, 0.376, 0.346], ["P", "2a", 0.4269, 0, 0.2213], ["P", "4b", 0.0953, 0.1845, 0.524], ["P", "4b", 0.1336, 0.3544, 0.7978], ["O", "2a", 0.3216, 0, 0.3743], ["O", "2a", 0.3257, 0, 0.9823], ["O", "2a", 0.7722, 0, 0.3402], ["O", "4b", 0.0211, 0.4096, 0.2629], ["O", "4b", 0.095, 0.2449, 0.7407], ["O", "4b", 0.1721, 0.2434, 0.3825], ["O", "4b", 0.1758, 0.0939, 0.6164], ["O", "4b", 0.2209, 0.3568, 0.0379], ["O", "4b", 0.2366, 0.3883, 0.6611], ["O", "4b", 0.436, 0.337, 0.4035], ["O", "4b", 0.4842, 0.0961, 0.7484]], "relaxed_in": "r²SCAN+U (U = 1 eV on V)", "starting_structure": "a guess, made by putting other elements into another crystal's structure, and relaxing or resizing it with learned potentials"}, "values": {"electron_mass_mₑ": 6.2, "electron_masses_by_direction_mₑ": {"at 5° from c": 4.3, "along b": 6.3, "at 5° from the normal to the bc plane": 11}, "electron_density_of_states_mass_mₑ": 3.1, "effective_density_of_conduction_states_at_300_K_per_cm3": 1.4e+20, "conduction_bottom_at": "zone-boundary point k = (0, 0, 0.5)", "distance_to_the_next_conduction_band_of_its_spin_eV": 0.02, "distance_to_the_conduction_bottom_of_the_other_spin_eV": 0.88, "hole_mass_mₑ": 5.2, "hole_masses_by_direction_mₑ": {"at 2° from c": 2.9, "at 2° from the normal to the bc plane": 5.0, "along b": 40}, "hole_density_of_states_mass_mₑ": 4.2, "effective_density_of_valence_states_at_300_K_per_cm3": 2.2e+20, "valence_top_at": "near k = (0.6, 0, −0.01)", "distance_to_the_next_valence_band_of_its_spin_eV": 0.11, "distance_to_the_valence_top_of_the_other_spin_eV": 1.28}, "ground_state": {"method": "r²SCAN+U", "program": "dft", "energy_above_hull_meV_per_atom": 0, "magnetic_order": "ferromagnetic"}, "notes_on_the_results": {"notes": ["The gap of these bands, 0.80 eV, is well under HSE06's, 2.37, but HSE06 can overstate the gaps of such compounds, so either may be the nearer."], "on_the_method": {"known_error": "We have no test on magnets or on bands as narrow as its electrons' and holes', whose masses depend strongly on the functional and the U, and whose real carriers often hop as small polarons."}}, "run_times": {"this_property": ["r²SCAN+U single point with band energies, 5 runs (28 atoms, 96 k-points, spin-polarised): from 19 s (bands at 1 k-point) to 3.5 min (bands at 320 k-points) on 16 vCPUs, summing to 8.5 min.", "BoltzTraP2, band interpolation and Boltzmann transport (28 atoms, 7 bands, 290 irreducible k-points): 3 s on 4 vCPUs (AMD EPYC).", "Together these used 2.3 vCPU-hours."]}}